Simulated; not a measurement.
{"material": "amorphous Si₀.₉Sr₀.₁O₁.₉ on GaN", "family": "amorphous insulators on GaN and silicon carbide", "design": {"channel": "GaN", "host": "Si", "guest": "Sr", "share": 0.1, "nitrogen": 0}, "what": "one periodic stack of amorphous Si₀.₉Sr₀.₁O₁.₉ and GaN(0001), with two interfaces", "formula": "Ga120Sr4H18N120O87Si37", "method": "Quenched from the melt with the learned potential PET-MAD, and partly relaxed in r²SCAN with the channel's inner planes held. The barriers use this stack's line-up, HSE06 edges for the channel, and dielectric-dependent PBE0 edges for the vibrating glass. The channel is two mirrored halves, whose backs are capped with hydrogen and face each other across a gap.", "check_against_measurements": {"summary": "Barriers for holes were compared with 18 photoemission values from three groups, mostly of simple oxides on GaN. A change of insulator within one group's values was 0.63 eV off, against 1.03 eV for predicting no change, but among the metal oxides alone it was hardly better than predicting no change. Barriers for electrons failed the same check (1.6 eV off, no better than no change), and oxynitrides, the interface's own dipole and the other properties are unchecked.", "properties": {"barrier for holes": {"bar": "missed, with an error in a change of 0.63 eV, where 0.5 was allowed and predicting no change gives 1.03", "least_change_taken_as_resolved": "0.65 eV"}}, "failed": {"barrier for electrons": "an error in a change of 1.63 eV, against a bar of 0.50 and 1.60 for predicting no change"}}, "known_limit": "Against 12 measured cases on GaN and SiC, ten of this method's conduction edges were within about 0.8 eV, as often high as low. MgO's was about 3 eV too low, and that of an oxide of Al and Ti 1.5 eV too high. So a change in the barrier for electrons between insulators was no better than predicting none.", "caveats": ["By our own rule, a cell is partly crystallised if its cations' strongest Bragg peak is over half a perfect crystal's. Glassy ones have 0.15 to 0.4 of it, and some lie between.", "The hybrid's gaps of these glasses can miss those of real films by about 2 eV either way. Silica's is 9.9 eV against a measured 8.9 (Afanas'ev and Stesmans, 2000), and MgO's barriers on GaN are 2.3 eV for holes and 0.1 for electrons, against a measured 1.2 and 2.8 (Supardan and colleagues, 2019)."], "against_photoemission": "This very pair wasn't compared. In the check's SiO₂ on GaN, the barrier for holes is within 0.1 eV of the median of 2 series of measurements (whose values span 1.2 eV). This design may miss by another amount.", "quench_ps": 13.8, "partly_crystallised": false, "strongest_bragg_peak_of_the_cations": 0.172, "barriers_ev": {"electrons": 2.995, "holes": 2.372}, "r2scan_gap_at_one_k_point_ev": 2.4, "largest_force_left_ev_angstrom": 0.03, "structure_from_learned_potential": {"lattice_angstrom": [[9.567, 5.524, 0.0], [-9.567, 5.524, 0.0], [0.0, 0.0, 48.071]], "sites_fractional": [["Ga", 0.999, 0.5011, 0.5824], ["Ga", 0.1651, 0.8327, 0.5829], ["Ga", 0.0014, 0.0011, 0.5834], ["Ga", 0.1743, 0.3422, 0.5839], ["Ga", 0.3366, 0.6756, 0.5853], ["Ga", 0.3338, 0.1606, 0.5858], ["Ga", 0.5036, 0.5026, 0.5844], ["Ga", 0.6673, 0.8327, 0.5827], ["Ga", 0.5073, 0.0032, 0.5823], ["Ga", 0.6699, 0.3369, 0.5831], ["Ga", 0.836, 0.6701, 0.5822], ["Ga", 0.8437, 0.1723, 0.5833], ["N", 0.1675, 0.6672, 0.5705], ["N", 0.3366, 0.9988, 0.5701], ["N", 0.1715, 0.1709, 0.5719], ["N", 0.3404, 0.509, 0.5714], ["N", 0.5029, 0.8352, 0.5695], ["N", 0.497, 0.33, 0.5711], ["N", 0.6673, 0.6673, 0.5694], ["N", 0.8346, 0.0029, 0.5706], ["N", 0.6761, 0.1726, 0.5712], ["N", 0.8343, 0.5017, 0.5691], ["N", 0.0006, 0.8366, 0.5695], ["N", 0.0053, 0.335, 0.5694], ["Ga", 0.1673, 0.6668, 0.5299], ["Ga", 0.3336, 0.0002, 0.5298], ["Ga", 0.168, 0.1676, 0.5305], ["Ga", 0.3349, 0.5019, 0.5304], ["Ga", 0.4999, 0.8328, 0.5295], ["Ga", 0.4988, 0.3326, 0.5303], ["Ga", 0.6664, 0.6663, 0.5294], ["Ga", 0.8333, 0.0003, 0.5297], ["Ga", 0.6683, 0.1678, 0.5298], ["Ga", 0.8335, 0.5002, 0.5292], ["Ga", 0.9998, 0.8336, 0.5293], ["Ga", 0.0008, 0.3334, 0.5293], ["N", 0.0, 0.5, 0.5163], ["N", 0.1667, 0.8333, 0.5163], ["N", 0.0, 0.0, 0.5163], ["N", 0.1667, 0.3333, 0.5163], ["N", 0.3333, 0.6667, 0.5163], ["N", 0.3333, 0.1667, 0.5163], ["N", 0.5, 0.5, 0.5163], ["N", 0.6667, 0.8333, 0.5163], ["N", 0.5, 0.0, 0.5163], ["N", 0.6667, 0.3333, 0.5163], ["N", 0.8333, 0.6667, 0.5163], ["N", 0.8333, 0.1667, 0.5163], ["Ga", 0.0, 0.5, 0.4756], ["Ga", 0.1667, 0.8333, 0.4756], ["Ga", 0.0, 0.0, 0.4756], ["Ga", 0.1667, 0.3333, 0.4756], ["Ga", 0.3333, 0.6667, 0.4756], ["Ga", 0.3333, 0.1667, 0.4756], ["Ga", 0.5, 0.5, 0.4756], ["Ga", 0.6667, 0.8333, 0.4756], ["Ga", 0.5, 0.0, 0.4756], ["Ga", 0.6667, 0.3333, 0.4756], ["Ga", 0.8333, 0.6667, 0.4756], ["Ga", 0.8333, 0.1667, 0.4756], ["N", 0.1667, 0.6667, 0.4623], ["N", 0.3333, 1.0, 0.4623], ["N", 0.1667, 0.1667, 0.4623], ["N", 0.3333, 0.5, 0.4623], ["N", 0.5, 0.8333, 0.4623], ["N", 0.5, 0.3333, 0.4623], ["N", 0.6667, 0.6667, 0.4623], ["N", 0.8333, 1.0, 0.4623], ["N", 0.6667, 0.1667, 0.4623], ["N", 0.8333, 0.5, 0.4623], ["N", 0.0, 0.8333, 0.4623], ["N", 1.0, 0.3333, 0.4623], ["Ga", 0.1667, 0.6667, 0.4216], ["Ga", 0.3333, 1.0, 0.4216], ["Ga", 0.1667, 0.1667, 0.4216], ["Ga", 0.3333, 0.5, 0.4216], ["Ga", 0.5, 0.8333, 0.4216], ["Ga", 0.5, 0.3333, 0.4216], ["Ga", 0.6667, 0.6667, 0.4216], ["Ga", 0.8333, 1.0, 0.4216], ["Ga", 0.6667, 0.1667, 0.4216], ["Ga", 0.8333, 0.5, 0.4216], ["Ga", 0.0, 0.8333, 0.4216], ["Ga", 1.0, 0.3333, 0.4216], ["N", 0.0, 0.5, 0.4083], ["N", 0.1667, 0.8333, 0.4083], ["N", 0.0, 0.0, 0.4083], ["N", 0.1667, 0.3333, 0.4083], ["N", 0.3333, 0.6667, 0.4083], ["N", 0.3333, 0.1667, 0.4083], ["N", 0.5, 0.5, 0.4083], ["N", 0.6667, 0.8333, 0.4083], ["N", 0.5, 0.0, 0.4083], ["N", 0.6667, 0.3333, 0.4083], ["N", 0.8333, 0.6667, 0.4083], ["N", 0.8333, 0.1667, 0.4083], ["Ga", 0.0, 0.5, 0.3676], ["Ga", 0.1667, 0.8333, 0.3676], ["Ga", 0.0, 0.0, 0.3676], ["Ga", 0.1667, 0.3333, 0.3676], ["Ga", 0.3333, 0.6667, 0.3676], ["Ga", 0.3333, 0.1667, 0.3676], ["Ga", 0.5, 0.5, 0.3676], ["Ga", 0.6667, 0.8333, 0.3676], ["Ga", 0.5, 0.0, 0.3676], ["Ga", 0.6667, 0.3333, 0.3676], ["Ga", 0.8333, 0.6667, 0.3676], ["Ga", 0.8333, 0.1667, 0.3676], ["N", 0.1667, 0.6667, 0.3542], ["N", 0.3333, 1.0, 0.3542], ["N", 0.1667, 0.1667, 0.3542], ["N", 0.3333, 0.5, 0.3542], ["N", 0.5, 0.8333, 0.3542], ["N", 0.5, 0.3333, 0.3542], ["N", 0.6667, 0.6667, 0.3542], ["N", 0.8333, 1.0, 0.3542], ["N", 0.6667, 0.1667, 0.3542], ["N", 0.8333, 0.5, 0.3542], ["N", 0.0, 0.8333, 0.3542], ["N", 1.0, 0.3333, 0.3542], ["H", 0.3333, 1.0, 0.333], ["H", 0.1667, 0.1667, 0.333], ["H", 0.3333, 0.5, 0.333], ["H", 0.5, 0.8333, 0.333], ["H", 0.6667, 0.6667, 0.333], ["H", 0.6667, 0.1667, 0.333], ["H", 0.8333, 0.5, 0.333], ["H", 0.0, 0.8333, 0.333], ["H", 1.0, 0.3333, 0.333], ["Ga", 0.998, 0.4959, 0.9994], ["Ga", 0.1549, 0.8274, 0.9989], ["Ga", 0.9942, 0.9994, 0.0022], ["Ga", 0.1594, 0.3293, 0.9965], ["Ga", 0.3308, 0.6612, 0.0008], ["Ga", 0.3296, 0.1651, 0.0016], ["Ga", 0.4969, 0.4929, 0.0038], ["Ga", 0.6529, 0.8201, 0.9958], ["Ga", 0.5021, 0.9964, 0.0], ["Ga", 0.664, 0.3284, 0.0007], ["Ga", 0.827, 0.6588, 0.0023], ["Ga", 0.8271, 0.1687, 0.0008], ["N", 0.1664, 0.6678, 0.0127], ["N", 0.3275, 0.9922, 0.0111], ["N", 0.1634, 0.169, 0.0136], ["N", 0.327, 0.4938, 0.0131], ["N", 0.4945, 0.8247, 0.0132], ["N", 0.4974, 0.329, 0.0157], ["N", 0.6625, 0.6635, 0.0139], ["N", 0.82, 0.9924, 0.0112], ["N", 0.6589, 0.1631, 0.0154], ["N", 0.8331, 0.4938, 0.0139], ["N", 0.9941, 0.8301, 0.0141], ["N", 0.9987, 0.3312, 0.0133], ["Ga", 0.1668, 0.6672, 0.0537], ["Ga", 0.3329, 0.9986, 0.0532], ["Ga", 0.1668, 0.1686, 0.0539], ["Ga", 0.3313, 0.4984, 0.0539], ["Ga", 0.5, 0.8321, 0.0537], ["Ga", 0.5003, 0.3326, 0.0551], ["Ga", 0.6665, 0.6675, 0.0542], ["Ga", 0.83, 0.9984, 0.053], ["Ga", 0.6657, 0.1666, 0.0547], ["Ga", 0.8335, 0.4983, 0.0541], ["Ga", 0.9999, 0.833, 0.0544], ["Ga", 0.0006, 0.3333, 0.0536], ["N", 0.0, 0.5, 0.0673], ["N", 0.1667, 0.8333, 0.0673], ["N", 0.0, 0.0, 0.0673], ["N", 0.1667, 0.3333, 0.0673], ["N", 0.3333, 0.6667, 0.0673], ["N", 0.3333, 0.1667, 0.0673], ["N", 0.5, 0.5, 0.0673], ["N", 0.6667, 0.8333, 0.0673], ["N", 0.5, 0.0, 0.0673], ["N", 0.6667, 0.3333, 0.0673], ["N", 0.8333, 0.6667, 0.0673], ["N", 0.8333, 0.1667, 0.0673], ["Ga", 0.0, 0.5, 0.1081], ["Ga", 0.1667, 0.8333, 0.1081], ["Ga", 0.0, 0.0, 0.1081], ["Ga", 0.1667, 0.3333, 0.1081], ["Ga", 0.3333, 0.6667, 0.1081], ["Ga", 0.3333, 0.1667, 0.1081], ["Ga", 0.5, 0.5, 0.1081], ["Ga", 0.6667, 0.8333, 0.1081], ["Ga", 0.5, 0.0, 0.1081], ["Ga", 0.6667, 0.3333, 0.1081], ["Ga", 0.8333, 0.6667, 0.1081], ["Ga", 0.8333, 0.1667, 0.1081], ["N", 0.1667, 0.6667, 0.1214], ["N", 0.3333, 1.0, 0.1214], ["N", 0.1667, 0.1667, 0.1214], ["N", 0.3333, 0.5, 0.1214], ["N", 0.5, 0.8333, 0.1214], ["N", 0.5, 0.3333, 0.1214], ["N", 0.6667, 0.6667, 0.1214], ["N", 0.8333, 1.0, 0.1214], ["N", 0.6667, 0.1667, 0.1214], ["N", 0.8333, 0.5, 0.1214], ["N", 0.0, 0.8333, 0.1214], ["N", 1.0, 0.3333, 0.1214], ["Ga", 0.1667, 0.6667, 0.1621], ["Ga", 0.3333, 1.0, 0.1621], ["Ga", 0.1667, 0.1667, 0.1621], ["Ga", 0.3333, 0.5, 0.1621], ["Ga", 0.5, 0.8333, 0.1621], ["Ga", 0.5, 0.3333, 0.1621], ["Ga", 0.6667, 0.6667, 0.1621], ["Ga", 0.8333, 1.0, 0.1621], ["Ga", 0.6667, 0.1667, 0.1621], ["Ga", 0.8333, 0.5, 0.1621], ["Ga", 0.0, 0.8333, 0.1621], ["Ga", 1.0, 0.3333, 0.1621], ["N", 0.0, 0.5, 0.1754], ["N", 0.1667, 0.8333, 0.1754], ["N", 0.0, 0.0, 0.1754], ["N", 0.1667, 0.3333, 0.1754], ["N", 0.3333, 0.6667, 0.1754], ["N", 0.3333, 0.1667, 0.1754], ["N", 0.5, 0.5, 0.1754], ["N", 0.6667, 0.8333, 0.1754], ["N", 0.5, 0.0, 0.1754], ["N", 0.6667, 0.3333, 0.1754], ["N", 0.8333, 0.6667, 0.1754], ["N", 0.8333, 0.1667, 0.1754], ["Ga", 0.0, 0.5, 0.2161], ["Ga", 0.1667, 0.8333, 0.2161], ["Ga", 0.0, 0.0, 0.2161], ["Ga", 0.1667, 0.3333, 0.2161], ["Ga", 0.3333, 0.6667, 0.2161], ["Ga", 0.3333, 0.1667, 0.2161], ["Ga", 0.5, 0.5, 0.2161], ["Ga", 0.6667, 0.8333, 0.2161], ["Ga", 0.5, 0.0, 0.2161], ["Ga", 0.6667, 0.3333, 0.2161], ["Ga", 0.8333, 0.6667, 0.2161], ["Ga", 0.8333, 0.1667, 0.2161], ["N", 0.1667, 0.6667, 0.2294], ["N", 0.3333, 1.0, 0.2294], ["N", 0.1667, 0.1667, 0.2294], ["N", 0.3333, 0.5, 0.2294], ["N", 0.5, 0.8333, 0.2294], ["N", 0.5, 0.3333, 0.2294], ["N", 0.6667, 0.6667, 0.2294], ["N", 0.8333, 1.0, 0.2294], ["N", 0.6667, 0.1667, 0.2294], ["N", 0.8333, 0.5, 0.2294], ["N", 0.0, 0.8333, 0.2294], ["N", 1.0, 0.3333, 0.2294], ["H", 0.3333, 1.0, 0.2506], ["H", 0.1667, 0.1667, 0.2506], ["H", 0.3333, 0.5, 0.2506], ["H", 0.5, 0.8333, 0.2506], ["H", 0.6667, 0.6667, 0.2506], ["H", 0.6667, 0.1667, 0.2506], ["H", 0.8333, 0.5, 0.2506], ["H", 0.0, 0.8333, 0.2506], ["H", 1.0, 0.3333, 0.2506], ["O", 0.0857, 0.4428, 0.764], ["O", 0.8477, 0.5141, 0.7448], ["O", 0.5623, 0.9802, 0.9655], ["O", 0.5367, 0.0087, 0.62], ["O", 0.528, 0.5242, 0.8152], ["O", 0.7893, 0.0257, 0.9356], ["Si", 0.1764, 0.8887, 0.8612], ["O", 0.5073, 0.6708, 0.8658], ["O", 0.9072, 0.5858, 0.9176], ["Si", 0.2196, 0.1655, 0.7446], ["Si", 0.3596, 0.6044, 0.849], ["O", 0.8027, 0.256, 0.7293], ["Si", 0.1522, 0.6341, 0.8869], ["O", 0.3374, 0.2542, 0.6765], ["O", 0.1378, 0.1131, 0.7142], ["O", 0.1647, 0.2667, 0.7578], ["Si", 0.6665, 0.0638, 0.8381], ["O", 0.3516, 0.1914, 0.9643], ["O", 0.0684, 0.1641, 0.6666], ["O", 0.9952, 0.0705, 0.8968], ["Si", 0.7384, 0.3442, 0.7399], ["O", 0.8052, 0.2215, 0.966], ["O", 0.3353, 0.2779, 0.8225], ["Si", 0.4771, 0.6103, 0.7954], ["O", 0.5314, 0.8545, 0.6628], ["O", 0.6202, 0.5233, 0.7504], ["O", 0.2598, 0.2803, 0.8953], ["O", 0.877, 0.9376, 0.8009], ["O", 0.7375, 0.3605, 0.8902], ["Si", 0.926, 0.0892, 0.8134], ["O", 0.0562, 0.5444, 0.963], ["O", 0.8515, 0.7572, 0.7614], ["O", 0.8533, 0.1968, 0.8934], ["O", 0.323, 0.1136, 0.6238], ["O", 0.6061, 0.3387, 0.8219], ["Si", 0.4983, 0.3904, 0.8333], ["O", 0.18, 0.3904, 0.6212], ["Sr", 0.3209, 0.4757, 0.6689], ["O", 0.5908, 0.8962, 0.8395], ["O", 0.6607, 0.7201, 0.6704], ["O", 0.3471, 0.9322, 0.6562], ["Si", 0.4252, 0.3962, 0.8976], ["O", 0.2876, 0.9152, 0.8382], ["Si", 0.6688, 0.8477, 0.6526], ["Si", 0.6776, 0.5071, 0.6306], ["O", 0.5, 0.4088, 0.867], ["O", 0.812, 0.6429, 0.6194], ["O", 0.1463, 0.3629, 0.9583], ["Si", 0.2255, 0.4356, 0.7521], ["O", 0.1536, 0.9826, 0.6675], ["Si", 0.6764, 0.6036, 0.6865], ["O", 0.8095, 0.9906, 0.6616], ["Si", 0.9477, 0.0846, 0.6429], ["O", 0.1898, 0.049, 0.9237], ["Si", 0.4894, 0.3215, 0.9521], ["Si", 0.5244, 0.406, 0.7272], ["O", 0.1687, 0.79, 0.8884], ["Si", 0.7105, 0.2051, 0.8926], ["Sr", 0.3511, 0.0642, 0.8017], ["Si", 0.473, 0.599, 0.9471], ["O", 0.709, 0.9208, 0.8886], ["O", 0.2821, 0.4338, 0.8522], ["Si", 0.7897, 0.7776, 0.7906], ["O", 0.8299, 0.1066, 0.8367], ["Si", 0.1588, 0.112, 0.896], ["O", 0.1315, 0.3883, 0.8122], ["Si", 0.8597, 0.5178, 0.8868], ["O", 0.6893, 0.4988, 0.6646], ["Si", 0.6453, 0.8217, 0.8619], ["Si", 0.2039, 0.311, 0.8289], ["Si", 0.1832, 0.1286, 0.6813], ["Sr", 0.524, 0.2134, 0.6614], ["Si", 0.7001, 0.2938, 0.8018], ["O", 0.816, 0.6289, 0.9652], ["O", 0.3886, 0.6511, 0.8165], ["O", 0.1402, 0.8365, 0.6202], ["O", 0.6303, 0.337, 0.964], ["O", 0.9266, 0.1836, 0.7873], ["O", 0.628, 0.1328, 0.9208], ["O", 0.382, 0.2838, 0.7379], ["O", 0.3706, 0.5276, 0.77], ["O", 0.0761, 0.1503, 0.8295], ["O", 0.9184, 0.2027, 0.6262], ["O", 0.6014, 0.7358, 0.9601], ["Si", 0.0373, 0.3786, 0.6349], ["O", 0.6515, 0.2903, 0.77], ["O", 0.3485, 0.7267, 0.6226], ["O", 0.0191, 0.8118, 0.8477], ["O", 0.6306, 0.1272, 0.8105], ["O", 0.6658, 0.8236, 0.6202], ["O", 0.8133, 0.6781, 0.8123], ["O", 0.4755, 0.4653, 0.9638], ["O", 0.7987, 0.5898, 0.8661], ["O", 0.5286, 0.4987, 0.6228], ["O", 0.4468, 0.5387, 0.915], ["O", 0.9904, 0.0049, 0.6212], ["Si", 0.0668, 0.9472, 0.9438], ["O", 0.6275, 0.74, 0.7859], ["Si", 0.0009, 0.3522, 0.7912], ["O", 0.0624, 0.4049, 0.6672], ["Si", 0.1634, 0.5093, 0.9472], ["O", 0.197, 0.0402, 0.8712], ["O", 0.264, 0.6535, 0.8638], ["O", 0.1726, 0.562, 0.9151], ["O", 0.0911, 0.8174, 0.9584], ["O", 0.999, 0.5267, 0.8741], ["Si", 0.8437, 0.0512, 0.9037], ["Si", 0.7869, 0.6202, 0.7422], ["Si", 0.436, 0.8732, 0.639], ["O", 0.9785, 0.4659, 0.6193], ["O", 0.6266, 0.1264, 0.8645], ["O", 0.7738, 0.8047, 0.8517], ["O", 0.7973, 0.6667, 0.7097], ["O", 0.2385, 0.4605, 0.7195], ["O", 0.6621, 0.3567, 0.6213], ["O", 0.5241, 0.5037, 0.7015], ["Si", 0.9282, 0.6944, 0.9415], ["O", 0.4955, 0.3354, 0.9187], ["O", 0.335, 0.6171, 0.9583], ["Sr", 0.9949, 0.2674, 0.709], ["O", 0.2122, 0.0499, 0.7643], ["Si", 0.2309, 0.9633, 0.6403], ["Si", 0.6938, 0.0917, 0.9473], ["Si", 0.8546, 0.7207, 0.8449], ["O", 0.8723, 0.3764, 0.803], ["O", 0.9333, 0.8283, 0.9261], ["O", 0.6185, 0.3357, 0.7173], ["O", 0.0255, 0.0266, 0.9654]]}, "structure_after_r2scan": {"lattice_angstrom": [[9.567, 5.524, 0.0], [-9.567, 5.524, 0.0], [0.0, 0.0, 48.071]], "sites_fractional": [["Ga", 0.9982, 0.5007, 0.5825], ["Ga", 0.164, 0.8328, 0.583], ["Ga", 0.0003, 0.0011, 0.5836], ["Ga", 0.1734, 0.3419, 0.5839], ["Ga", 0.3354, 0.6755, 0.585], ["Ga", 0.3331, 0.1606, 0.5858], ["Ga", 0.5025, 0.5023, 0.5842], ["Ga", 0.6662, 0.832, 0.5826], ["Ga", 0.506, 0.0028, 0.5824], ["Ga", 0.6687, 0.3367, 0.583], ["Ga", 0.8351, 0.6697, 0.5824], ["Ga", 0.8422, 0.1719, 0.5831], ["N", 0.1663, 0.6673, 0.5705], ["N", 0.3357, 0.9988, 0.5702], ["N", 0.1706, 0.1706, 0.572], ["N", 0.3393, 0.5089, 0.5714], ["N", 0.5021, 0.8353, 0.5695], ["N", 0.4962, 0.3299, 0.571], ["N", 0.6667, 0.6671, 0.5693], ["N", 0.8336, 0.0026, 0.5706], ["N", 0.6746, 0.1723, 0.5712], ["N", 0.8338, 0.5015, 0.5692], ["N", 0.9994, 0.8366, 0.5696], ["N", 0.0044, 0.3347, 0.5695], ["Ga", 0.167, 0.6669, 0.5299], ["Ga", 0.3335, 0.0001, 0.5298], ["Ga", 0.1679, 0.1676, 0.5306], ["Ga", 0.3348, 0.502, 0.5303], ["Ga", 0.4998, 0.833, 0.5295], ["Ga", 0.4987, 0.3325, 0.5302], ["Ga", 0.6664, 0.6664, 0.5294], ["Ga", 0.8332, 0.0003, 0.5297], ["Ga", 0.6681, 0.1678, 0.5298], ["Ga", 0.8334, 0.5003, 0.5293], ["Ga", 0.9996, 0.8335, 0.5294], ["Ga", 0.0007, 0.3335, 0.5293], ["N", 0.0, 0.5, 0.5163], ["N", 0.1667, 0.8333, 0.5163], ["N", 0.0, 0.0, 0.5163], ["N", 0.1667, 0.3333, 0.5163], ["N", 0.3333, 0.6667, 0.5163], ["N", 0.3333, 0.1667, 0.5163], ["N", 0.5, 0.5, 0.5163], ["N", 0.6667, 0.8333, 0.5163], ["N", 0.5, 0.0, 0.5163], ["N", 0.6667, 0.3333, 0.5163], ["N", 0.8333, 0.6667, 0.5163], ["N", 0.8333, 0.1667, 0.5163], ["Ga", 0.0, 0.5, 0.4756], ["Ga", 0.1667, 0.8333, 0.4756], ["Ga", 0.0, 0.0, 0.4756], ["Ga", 0.1667, 0.3333, 0.4756], ["Ga", 0.3333, 0.6667, 0.4756], ["Ga", 0.3333, 0.1667, 0.4756], ["Ga", 0.5, 0.5, 0.4756], ["Ga", 0.6667, 0.8333, 0.4756], ["Ga", 0.5, 0.0, 0.4756], ["Ga", 0.6667, 0.3333, 0.4756], ["Ga", 0.8333, 0.6667, 0.4756], ["Ga", 0.8333, 0.1667, 0.4756], ["N", 0.1667, 0.6667, 0.4623], ["N", 0.3333, 1.0, 0.4623], ["N", 0.1667, 0.1667, 0.4623], ["N", 0.3333, 0.5, 0.4623], ["N", 0.5, 0.8333, 0.4623], ["N", 0.5, 0.3333, 0.4623], ["N", 0.6667, 0.6667, 0.4623], ["N", 0.8333, 1.0, 0.4623], ["N", 0.6667, 0.1667, 0.4623], ["N", 0.8333, 0.5, 0.4623], ["N", 0.0, 0.8333, 0.4623], ["N", 1.0, 0.3333, 0.4623], ["Ga", 0.1667, 0.6667, 0.4216], ["Ga", 0.3333, 1.0, 0.4216], ["Ga", 0.1667, 0.1667, 0.4216], ["Ga", 0.3333, 0.5, 0.4216], ["Ga", 0.5, 0.8333, 0.4216], ["Ga", 0.5, 0.3333, 0.4216], ["Ga", 0.6667, 0.6667, 0.4216], ["Ga", 0.8333, 1.0, 0.4216], ["Ga", 0.6667, 0.1667, 0.4216], ["Ga", 0.8333, 0.5, 0.4216], ["Ga", 0.0, 0.8333, 0.4216], ["Ga", 1.0, 0.3333, 0.4216], ["N", 0.0, 0.5, 0.4083], ["N", 0.1667, 0.8333, 0.4083], ["N", 0.0, 0.0, 0.4083], ["N", 0.1667, 0.3333, 0.4083], ["N", 0.3333, 0.6667, 0.4083], ["N", 0.3333, 0.1667, 0.4083], ["N", 0.5, 0.5, 0.4083], ["N", 0.6667, 0.8333, 0.4083], ["N", 0.5, 0.0, 0.4083], ["N", 0.6667, 0.3333, 0.4083], ["N", 0.8333, 0.6667, 0.4083], ["N", 0.8333, 0.1667, 0.4083], ["Ga", 0.0, 0.5, 0.3676], ["Ga", 0.1667, 0.8333, 0.3676], ["Ga", 0.0, 0.0, 0.3676], ["Ga", 0.1667, 0.3333, 0.3676], ["Ga", 0.3333, 0.6667, 0.3676], ["Ga", 0.3333, 0.1667, 0.3676], ["Ga", 0.5, 0.5, 0.3676], ["Ga", 0.6667, 0.8333, 0.3676], ["Ga", 0.5, 0.0, 0.3676], ["Ga", 0.6667, 0.3333, 0.3676], ["Ga", 0.8333, 0.6667, 0.3676], ["Ga", 0.8333, 0.1667, 0.3676], ["N", 0.1667, 0.6667, 0.3542], ["N", 0.3333, 1.0, 0.3542], ["N", 0.1667, 0.1667, 0.3542], ["N", 0.3333, 0.5, 0.3542], ["N", 0.5, 0.8333, 0.3542], ["N", 0.5, 0.3333, 0.3542], ["N", 0.6667, 0.6667, 0.3542], ["N", 0.8333, 1.0, 0.3542], ["N", 0.6667, 0.1667, 0.3542], ["N", 0.8333, 0.5, 0.3542], ["N", 0.0, 0.8333, 0.3542], ["N", 1.0, 0.3333, 0.3542], ["H", 0.3333, 1.0, 0.333], ["H", 0.1667, 0.1667, 0.333], ["H", 0.3333, 0.5, 0.333], ["H", 0.5, 0.8333, 0.333], ["H", 0.6667, 0.6667, 0.333], ["H", 0.6667, 0.1667, 0.333], ["H", 0.8333, 0.5, 0.333], ["H", 0.0, 0.8333, 0.333], ["H", 1.0, 0.3333, 0.333], ["Ga", 0.0007, 0.4973, 0.9993], ["Ga", 0.1581, 0.8289, 0.999], ["Ga", 0.9975, 0.0011, 0.0017], ["Ga", 0.1622, 0.3317, 0.9965], ["Ga", 0.3335, 0.6633, 0.0008], ["Ga", 0.3325, 0.1675, 0.0011], ["Ga", 0.4992, 0.4948, 0.0038], ["Ga", 0.6567, 0.8223, 0.9959], ["Ga", 0.5059, 0.999, 0.9996], ["Ga", 0.6669, 0.3307, 0.0008], ["Ga", 0.8298, 0.6605, 0.0018], ["Ga", 0.8303, 0.1712, 0.0008], ["N", 0.169, 0.6693, 0.0127], ["N", 0.3309, 0.9947, 0.0109], ["N", 0.1661, 0.1707, 0.0134], ["N", 0.3297, 0.4958, 0.013], ["N", 0.4977, 0.8273, 0.0129], ["N", 0.4998, 0.3311, 0.0156], ["N", 0.6653, 0.6649, 0.0137], ["N", 0.8238, 0.9948, 0.011], ["N", 0.662, 0.1651, 0.0152], ["N", 0.836, 0.496, 0.0138], ["N", 0.9969, 0.8316, 0.0138], ["N", 0.0019, 0.3332, 0.0134], ["Ga", 0.167, 0.6674, 0.0537], ["Ga", 0.3333, 0.9989, 0.053], ["Ga", 0.1672, 0.1689, 0.0538], ["Ga", 0.3315, 0.4985, 0.0539], ["Ga", 0.5003, 0.8326, 0.0536], ["Ga", 0.5005, 0.3328, 0.055], ["Ga", 0.667, 0.6677, 0.0542], ["Ga", 0.8306, 0.9987, 0.0529], ["Ga", 0.6659, 0.1668, 0.0546], ["Ga", 0.8338, 0.4987, 0.0541], ["Ga", 1.0, 0.8332, 0.0543], ["Ga", 0.0009, 0.3336, 0.0537], ["N", 0.0, 0.5, 0.0673], ["N", 0.1667, 0.8333, 0.0673], ["N", 0.0, 0.0, 0.0673], ["N", 0.1667, 0.3333, 0.0673], ["N", 0.3333, 0.6667, 0.0673], ["N", 0.3333, 0.1667, 0.0673], ["N", 0.5, 0.5, 0.0673], ["N", 0.6667, 0.8333, 0.0673], ["N", 0.5, 0.0, 0.0673], ["N", 0.6667, 0.3333, 0.0673], ["N", 0.8333, 0.6667, 0.0673], ["N", 0.8333, 0.1667, 0.0673], ["Ga", 0.0, 0.5, 0.1081], ["Ga", 0.1667, 0.8333, 0.1081], ["Ga", 0.0, 0.0, 0.1081], ["Ga", 0.1667, 0.3333, 0.1081], ["Ga", 0.3333, 0.6667, 0.1081], ["Ga", 0.3333, 0.1667, 0.1081], ["Ga", 0.5, 0.5, 0.1081], ["Ga", 0.6667, 0.8333, 0.1081], ["Ga", 0.5, 0.0, 0.1081], ["Ga", 0.6667, 0.3333, 0.1081], ["Ga", 0.8333, 0.6667, 0.1081], ["Ga", 0.8333, 0.1667, 0.1081], ["N", 0.1667, 0.6667, 0.1214], ["N", 0.3333, 1.0, 0.1214], ["N", 0.1667, 0.1667, 0.1214], ["N", 0.3333, 0.5, 0.1214], ["N", 0.5, 0.8333, 0.1214], ["N", 0.5, 0.3333, 0.1214], ["N", 0.6667, 0.6667, 0.1214], ["N", 0.8333, 1.0, 0.1214], ["N", 0.6667, 0.1667, 0.1214], ["N", 0.8333, 0.5, 0.1214], ["N", 0.0, 0.8333, 0.1214], ["N", 1.0, 0.3333, 0.1214], ["Ga", 0.1667, 0.6667, 0.1621], ["Ga", 0.3333, 1.0, 0.1621], ["Ga", 0.1667, 0.1667, 0.1621], ["Ga", 0.3333, 0.5, 0.1621], ["Ga", 0.5, 0.8333, 0.1621], ["Ga", 0.5, 0.3333, 0.1621], ["Ga", 0.6667, 0.6667, 0.1621], ["Ga", 0.8333, 1.0, 0.1621], ["Ga", 0.6667, 0.1667, 0.1621], ["Ga", 0.8333, 0.5, 0.1621], ["Ga", 0.0, 0.8333, 0.1621], ["Ga", 1.0, 0.3333, 0.1621], ["N", 0.0, 0.5, 0.1754], ["N", 0.1667, 0.8333, 0.1754], ["N", 0.0, 0.0, 0.1754], ["N", 0.1667, 0.3333, 0.1754], ["N", 0.3333, 0.6667, 0.1754], ["N", 0.3333, 0.1667, 0.1754], ["N", 0.5, 0.5, 0.1754], ["N", 0.6667, 0.8333, 0.1754], ["N", 0.5, 0.0, 0.1754], ["N", 0.6667, 0.3333, 0.1754], ["N", 0.8333, 0.6667, 0.1754], ["N", 0.8333, 0.1667, 0.1754], ["Ga", 0.0, 0.5, 0.2161], ["Ga", 0.1667, 0.8333, 0.2161], ["Ga", 0.0, 0.0, 0.2161], ["Ga", 0.1667, 0.3333, 0.2161], ["Ga", 0.3333, 0.6667, 0.2161], ["Ga", 0.3333, 0.1667, 0.2161], ["Ga", 0.5, 0.5, 0.2161], ["Ga", 0.6667, 0.8333, 0.2161], ["Ga", 0.5, 0.0, 0.2161], ["Ga", 0.6667, 0.3333, 0.2161], ["Ga", 0.8333, 0.6667, 0.2161], ["Ga", 0.8333, 0.1667, 0.2161], ["N", 0.1667, 0.6667, 0.2294], ["N", 0.3333, 1.0, 0.2294], ["N", 0.1667, 0.1667, 0.2294], ["N", 0.3333, 0.5, 0.2294], ["N", 0.5, 0.8333, 0.2294], ["N", 0.5, 0.3333, 0.2294], ["N", 0.6667, 0.6667, 0.2294], ["N", 0.8333, 1.0, 0.2294], ["N", 0.6667, 0.1667, 0.2294], ["N", 0.8333, 0.5, 0.2294], ["N", 0.0, 0.8333, 0.2294], ["N", 1.0, 0.3333, 0.2294], ["H", 0.3333, 1.0, 0.2506], ["H", 0.1667, 0.1667, 0.2506], ["H", 0.3333, 0.5, 0.2506], ["H", 0.5, 0.8333, 0.2506], ["H", 0.6667, 0.6667, 0.2506], ["H", 0.6667, 0.1667, 0.2506], ["H", 0.8333, 0.5, 0.2506], ["H", 0.0, 0.8333, 0.2506], ["H", 1.0, 0.3333, 0.2506], ["O", 0.0918, 0.454, 0.7644], ["O", 0.848, 0.513, 0.744], ["O", 0.5686, 0.989, 0.9648], ["O", 0.532, 0.0071, 0.6202], ["O", 0.5351, 0.5274, 0.8145], ["O", 0.797, 0.0333, 0.9352], ["Si", 0.1895, 0.8987, 0.861], ["O", 0.5214, 0.673, 0.8651], ["O", 0.9145, 0.5864, 0.9173], ["Si", 0.2181, 0.171, 0.745], ["Si", 0.3712, 0.6106, 0.8493], ["O", 0.802, 0.2551, 0.7287], ["Si", 0.1655, 0.6448, 0.887], ["O", 0.3332, 0.2581, 0.676], ["O", 0.1388, 0.1188, 0.7145], ["O", 0.1687, 0.2782, 0.7571], ["Si", 0.6702, 0.065, 0.8375], ["O", 0.357, 0.1973, 0.9639], ["O", 0.0602, 0.1605, 0.6673], ["O", 0.0042, 0.0747, 0.8973], ["Si", 0.7382, 0.3433, 0.7394], ["O", 0.8134, 0.2273, 0.966], ["O", 0.339, 0.2841, 0.822], ["Si", 0.4846, 0.6156, 0.7952], ["O", 0.5248, 0.8506, 0.6627], ["O", 0.6216, 0.5227, 0.7505], ["O", 0.2681, 0.2858, 0.8961], ["O", 0.886, 0.9451, 0.799], ["O", 0.7518, 0.3671, 0.8875], ["Si", 0.932, 0.0949, 0.8122], ["O", 0.0616, 0.5467, 0.9631], ["O", 0.8555, 0.7577, 0.7606], ["O", 0.8629, 0.2006, 0.8922], ["O", 0.3211, 0.1138, 0.6239], ["O", 0.6089, 0.3403, 0.8214], ["Si", 0.5023, 0.3933, 0.8328], ["O", 0.1775, 0.3885, 0.6212], ["Sr", 0.3224, 0.4839, 0.6687], ["O", 0.5969, 0.8979, 0.8396], ["O", 0.6527, 0.716, 0.6703], ["O", 0.3413, 0.9293, 0.6562], ["Si", 0.4338, 0.4012, 0.8974], ["O", 0.3029, 0.9266, 0.8384], ["Si", 0.6623, 0.8442, 0.6524], ["Si", 0.6739, 0.5058, 0.6306], ["O", 0.5053, 0.4113, 0.8666], ["O", 0.809, 0.6416, 0.6196], ["O", 0.1521, 0.3665, 0.9582], ["Si", 0.231, 0.4472, 0.7519], ["O", 0.1526, 0.9854, 0.6677], ["Si", 0.6713, 0.6013, 0.6865], ["O", 0.8023, 0.9872, 0.6614], ["Si", 0.9421, 0.083, 0.6432], ["O", 0.1982, 0.0498, 0.9233], ["Si", 0.4962, 0.3267, 0.9519], ["Si", 0.5241, 0.4048, 0.7276], ["O", 0.1804, 0.7999, 0.8883], ["Si", 0.7213, 0.2111, 0.8915], ["Sr", 0.3513, 0.0653, 0.8002], ["Si", 0.4794, 0.6035, 0.9469], ["O", 0.7188, 0.9237, 0.8885], ["O", 0.2877, 0.4394, 0.8522], ["Si", 0.7983, 0.7832, 0.7899], ["O", 0.8336, 0.109, 0.8354], ["Si", 0.1681, 0.1172, 0.8962], ["O", 0.1347, 0.3951, 0.8126], ["Si", 0.8727, 0.5259, 0.8858], ["O", 0.6832, 0.4962, 0.6646], ["Si", 0.6566, 0.8266, 0.8615], ["Si", 0.2081, 0.3173, 0.8288], ["Si", 0.1803, 0.1313, 0.6813], ["Sr", 0.5199, 0.2124, 0.6611], ["Si", 0.7021, 0.2946, 0.8014], ["O", 0.8218, 0.6323, 0.9647], ["O", 0.3968, 0.6558, 0.8168], ["O", 0.1357, 0.8383, 0.6201], ["O", 0.6354, 0.3396, 0.964], ["O", 0.9334, 0.1917, 0.7865], ["O", 0.6408, 0.1445, 0.9203], ["O", 0.3836, 0.2822, 0.739], ["O", 0.3765, 0.5367, 0.7698], ["O", 0.0809, 0.1566, 0.8288], ["O", 0.9149, 0.2025, 0.6268], ["O", 0.6069, 0.741, 0.9598], ["Si", 0.0358, 0.3778, 0.6351], ["O", 0.6531, 0.2893, 0.7696], ["O", 0.3432, 0.7253, 0.6224], ["O", 0.0331, 0.822, 0.847], ["O", 0.6327, 0.1282, 0.8102], ["O", 0.6592, 0.8199, 0.6201], ["O", 0.8254, 0.6869, 0.8119], ["O", 0.4824, 0.4702, 0.9635], ["O", 0.8123, 0.6015, 0.8659], ["O", 0.5257, 0.4981, 0.6227], ["O", 0.4552, 0.5441, 0.9147], ["O", 0.9868, 0.0055, 0.6214], ["Si", 0.0737, 0.9474, 0.9431], ["O", 0.6354, 0.7449, 0.7859], ["Si", 0.0059, 0.3598, 0.7912], ["O", 0.0629, 0.4053, 0.6673], ["Si", 0.1694, 0.5131, 0.9471], ["O", 0.2076, 0.0495, 0.8709], ["O", 0.2828, 0.6654, 0.8651], ["O", 0.1798, 0.5692, 0.9152], ["O", 0.0963, 0.8173, 0.9579], ["O", 0.0141, 0.5391, 0.8731], ["Si", 0.8522, 0.0557, 0.9035], ["Si", 0.7877, 0.6197, 0.7417], ["Si", 0.4305, 0.8711, 0.639], ["O", 0.9775, 0.4655, 0.6195], ["O", 0.6333, 0.1275, 0.8642], ["O", 0.7881, 0.8164, 0.8506], ["O", 0.7942, 0.6656, 0.7092], ["O", 0.2434, 0.4727, 0.7194], ["O", 0.6589, 0.3557, 0.6213], ["O", 0.5209, 0.5017, 0.7021], ["Si", 0.9347, 0.6955, 0.9411], ["O", 0.5059, 0.3419, 0.9185], ["O", 0.3408, 0.6201, 0.9582], ["Sr", 0.0002, 0.2744, 0.7097], ["O", 0.2015, 0.0541, 0.7654], ["Si", 0.2274, 0.9637, 0.6404], ["Si", 0.702, 0.0998, 0.9469], ["Si", 0.8684, 0.7311, 0.8444], ["O", 0.8743, 0.3797, 0.8028], ["O", 0.9408, 0.8291, 0.9252], ["O", 0.6171, 0.3343, 0.7171], ["O", 0.032, 0.0252, 0.965]]}, "definitions": "The barrier for holes is the channel's valence edge less the insulator's, and that for electrons is the insulator's conduction edge less the channel's. By our own rule, the glass's valence edge passes over one filled level for every 20 anions, which in oxides usually puts it 0.2 to 0.7 eV under the highest, and with nitrogen can put it further. Its conduction edge passes over up to as many empty levels that are spread over fewer than ten atoms.", "run_times": ["r²SCAN and HSE06 on the channel's crystal (4 atoms): 11 s on 16 vCPUs (Intel Xeon).", "melt, quench and vibrations of the glass with PET-MAD, 6 runs (116 atoms): 1,965 to 3,151 s each on 4 vCPUs (AMD EPYC).", "r²SCAN relaxation of the glass in the DFT code, 6 runs (116 atoms): 172 to 852 s each on 16 vCPUs (AMD EPYC, Intel Xeon).", "levels of the glass in the DFT code, once with HSE06 and twice with dielectric-dependent PBE0, 6 runs (116 atoms): 213 to 547 s each on 16 vCPUs (AMD EPYC, Intel Xeon).", "melt and quench of the insulator on the channel with PET-MAD, 10 runs (296 atoms): 1,206 to 2,821 s each on 16 vCPUs (AMD EPYC).", "r²SCAN relaxation of the stack in the DFT code, 10 runs (386 atoms): 437 to 824 s each on 16 vCPUs (AMD EPYC, Intel Xeon)."]}